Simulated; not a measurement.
{"formula": "Mn2FeZnN", "space_group": "P4/mmm", "property": "orbital make-up of the electronic states", "method": {"name": "r²SCAN, with Löwdin's projections of the states", "program": "our DFT code", "known_error": "In our tests on 61 crystals, our DFT code and VASP agreed within 0.05 eV on a centre and 1 point on a share nine times in ten, but another choice of orbitals often changes a share by 10 to 60% of itself, and typically moves a centre by 0.1 eV, or by 0.3 for an early metal's d and 0.7 for a metal's p."}, "notes": ["Our DFT code projects the states on free atoms' orbitals, made orthogonal by Löwdin's method, and our own script averages over energy, so counts and shares are approximate.", "A shell's centre is the mean energy of the middle 80% of its filled states, over all its element's atoms, and its marks are the means around their 10% and 90% points. Its count includes its share of the bonds, so a formally empty shell has one too.", "What a shell has below the lowest energy that is counted, as in the 2s bands of N, O and F, is left out, so its count can be short.", "In our tests against measurement (in arXiv:1505.05245 and arXiv:2007.11150), r²SCAN put the d states of Zn and Cd 1.6 to 3.2 eV too high.", "Energies are from the Fermi level, and states are counted down to −12 eV, or −17 for Zn 3d. A shell may have gaps between its marks, so its centre is a mean and needn't be a level. Weight in a distant band can pull a mark far out, and the centre too.", "Densities of states are of both spins, and are converged to about 5%, except beside narrow peaks and in dips. Those at the Fermi level are averaged over about 0.1 eV, so beside a steep edge they take in its tail.", "The rest of the states lies in shells that aren't named, such as most elements' outer s, or in no orbital, as between the atoms. Most metals' empty p shells aren't projected on, so their neighbours' counts and shares take in part of that weight.", "The remaining notes are on the crystal's structure and ground state.", "r²SCAN can give a metal moments that are too large, or that the real one lacks, and can choose the wrong order.", "r²SCAN's large moments on Mn made several metals' volumes over 5% too large in our tests.", "r²SCAN puts the magnetic metals Cr, Fe and Co too low in energy beside many of their compounds, so this crystal's energy above the hull may be too high."], "caution": "The crystal's structure or ground state is in some doubt; see the notes after the results.", "values": {"filled_shells": {"Mn 3d": {"electrons_per_atom": 5.7, "centre_eV": -3.07, "lower_mark_eV": -5.8, "upper_mark_eV": -1.2}, "Fe 3d": {"electrons_per_atom": 6.7, "centre_eV": -2.84, "lower_mark_eV": -6.0, "upper_mark_eV": -0.9}, "Zn 3d": {"electrons_per_atom": 10.0, "centre_eV": -7.63, "lower_mark_eV": -7.8, "upper_mark_eV": -7.3}, "N 2p": {"electrons_per_atom": 4.4, "centre_eV": -6.77, "lower_mark_eV": -8.5, "upper_mark_eV": -3.5}}, "states_at_the_fermi_level_per_eV_per_atom": 0.21, "mean_states_per_eV_per_atom_in_ranges_from_the_fermi_level": {"−1.5 to 0 eV": 0.53, "−0.3 to 0 eV": 0.26, "0 to 0.3 eV": 0.31, "0 to 1.5 eV": 0.68}, "shares_at_the_fermi_level_percent": {"Mn 3d": 48, "Fe 3d": 28, "N 2p": 5, "Zn 3d": 1, "the rest": 19}, "states_at_the_fermi_level_per_eV_per_atom_of_its_element": {"Mn 3d": 0.25, "Fe 3d": 0.29, "Zn 3d": 0.005, "N 2p": 0.053}}, "structure": {"cell": {"a": 3.986, "c": 3.727}, "sites": [["Mn", "2e", 0, 0.5, 0.5], ["Fe", "1a", 0, 0, 0], ["Zn", "1c", 0.5, 0.5, 0], ["N", "1b", 0, 0, 0.5]], "relaxed_in": "r²SCAN", "starting_structure": "a calculated one, made by putting other elements into a structure from the Materials Project or the Crystallography Open Database and relaxing it with the learned potential PET-OMat"}, "ground_state": {"method": "r²SCAN", "program": "our DFT code", "energy_above_hull_meV_per_atom": 44, "magnetic_order": "antiferromagnetic"}, "notes_on_the_results": {"notes": ["Within 1.5 eV of the Fermi level the density of states, per eV and atom and averaged over about 0.1 eV, is highest (0.98) at +0.75 eV. Within 1.5 eV of the Fermi level it is lowest (0.21) at −0.05 eV.", "The remaining notes are on the crystal's structure and ground state.", "In its magnetic order, a distortion strains the crystal by up to 1.0% and shifts atoms by up to 0.09 Å, which is averaged out in the structure that is given."]}, "run_times": {"this_property": ["Our DFT code, r²SCAN single point with density of states (20 atoms, 256 k-points, 1,568-point k-mesh for the density of states, spin-polarised): 2.4 min on 16 vCPUs (AMD EPYC)."]}}